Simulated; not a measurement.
{"formula": "CsTlHgS2", "space_group": "P2/c", "property": "Bader charges", "method": {"name": "r²SCAN+rVV10, with Bader's analysis of the density", "program": "our DFT code", "known_error": "In our tests on over 100 crystals, our DFT code's and VASP's mean charges of an element differed by 0.01 e in the median, and by about 0.3 e at most, in perchlorates, where our DFT code's match a calculation with all the electrons."}, "notes": ["A Bader charge is not an oxidation state: in a salt it's usually smaller, and in an alloy it also counts how the atoms share the space.", "Our own script averages the atoms' charges, and gives any maximum of the density on a bond between two like atoms of a non-metal or metalloid to those atoms.", "The values leave out spin–orbit coupling.", "The remaining notes are on the crystal's structure and ground state.", "The gap in r²SCAN+rVV10 is typically 20 to 30% too narrow, by our tests."], "caution": "The crystal's structure or ground state is in some doubt; see the notes after the results.", "values": {"mean_charges_e": {"Cs": 0.82, "Tl": 0.46, "Hg": 0.41, "S": -0.85}, "mean_basin_volumes_Å3": {"Cs": 39.0, "Tl": 29.2, "Hg": 24.8, "S": 32.5}}, "structure": {"cell": {"a": 7.537, "b": 6.141, "c": 6.955, "beta": 100.96}, "sites": [["Cs", "2e", 0, 0.2377, 0.25], ["Tl", "2f", 0.5, 0.0345, 0.25], ["Hg", "2b", 0.5, 0.5, 0], ["S", "4g", 0.2568, 0.286, 0.8357]], "relaxed_in": "r²SCAN+rVV10", "starting_structure": "a calculated one from the Alexandria database"}, "ground_state": {"method": "r²SCAN+rVV10", "program": "our DFT code", "energy_above_hull_meV_per_atom": 55, "magnetic_order": "none"}, "notes_on_the_results": {"notes": ["The remaining notes are on the crystal's structure and ground state.", "The crystal's relaxation moved far from the starting structure."]}, "run_times": {"this_property": ["Our DFT code, r²SCAN+rVV10 single point with Bader charges (10 atoms, 120 k-points): 7 s on 16 vCPUs (AMD EPYC)."]}}